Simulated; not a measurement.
{"formula": "Ni2VSe4", "space_group": "C2/m", "property": "Bader charges", "method": {"name": "r²SCAN, with Bader's analysis of the density", "program": "our DFT code", "known_error": "In our tests on over 100 crystals, our DFT code's and VASP's mean charges of an element differed by 0.01 e in the median, and by about 0.3 e at most, in perchlorates, where our DFT code's match a calculation with all the electrons."}, "notes": ["Sites are numbered by element in the order of the structure's list, and are given only where an element's atoms differ by 0.05 e or more.", "A Bader charge is not an oxidation state: in a salt it's usually smaller, and in an alloy it also counts how the atoms share the space.", "Our own script averages the atoms' charges, and gives any maximum of the density on a bond between two like atoms of a non-metal or metalloid to those atoms.", "Electrons between the atoms, as in an electride, count as an atom's unless the density has a maximum there.", "The remaining notes are on the crystal's structure and ground state.", "Without a U, r²SCAN can turn an insulating sulfide or selenide with moments into a metal, as r²SCAN did GaV₄S₈ in our tests, though most such metals had no gap in HSE06 either.", "r²SCAN can give a metal moments that are too large, or that the real one lacks, and can choose the wrong order."], "values": {"mean_charges_e": {"Ni": 0.58, "V": 1.37, "Se": -0.63}, "charges_of_unlike_sites_e": {"Se1": -0.53, "Se2": -0.74}, "mean_basin_volumes_Å3": {"Ni": 10.9, "V": 10.2, "Se": 23.4}}, "structure": {"cell": {"a": 12.76, "b": 3.533, "c": 6.365, "beta": 118.8}, "sites": [["Ni", "4i", 0.2582, 0, 0.2825], ["V", "2a", 0, 0, 0], ["Se", "4i", 0.124, 0, 0.4532], ["Se", "4i", 0.3661, 0, 0.0316]], "relaxed_in": "r²SCAN", "starting_structure": "a calculated one from the Alexandria database"}, "ground_state": {"method": "r²SCAN", "program": "our DFT code", "energy_above_hull_meV_per_atom": 41, "magnetic_order": "antiferromagnetic"}, "run_times": {"this_property": ["Our DFT code, r²SCAN single point with Bader charges (14 atoms, 384 k-points, spin-polarised): 61 s on 16 vCPUs (AMD EPYC)."]}}